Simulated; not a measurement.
{"formula": "Y2NiPdC", "space_group": "P4/mmm", "property": "optical response and colour of a metal", "method": {"name": "r²SCAN", "program": "dft", "known_error": "In our tests on 21 metals, its reflectance near 633 nm missed the measured one by 4 percentage points in the median, but by 19 to 28 in copper, TiN and AuAl₂, and in an earlier test by 38 in VN."}, "notes": ["The spectrum is that of independent particles, without local fields or spin–orbit coupling. The free electrons' damping isn't calculated, but taken as 0.1 eV. The transitions between bands are smeared by 0.1 eV, and their lifetimes, which would smooth peaks and dips, are left out.", "A reflectance is a flat surface's at normal incidence, and the colour is that of its mirror reflection in daylight. They and ε are means over polarisations. The film is free-standing and has that mean ε, and the sunlight is AM1.5G. The sphere is far smaller than the wavelength, and a value for a range is a mean over photon energy.", "The lowest plasmon is taken as the first energy at which ε₁ rises through zero with an ε₂ under 2, or under 5 if that zero is sharp. The strongest peak of energy loss can lie far higher. Over 8 eV ε₁ often grazes zero, so the plasmon can be many eV wide, and another zero could have counted. Its energy hasn't been tested against measurement."], "structure": {"cell": {"a": 4.963, "c": 3.605}, "sites": [["Y", "2e", 0, 0.5, 0.5], ["Ni", "1a", 0, 0, 0], ["Pd", "1c", 0.5, 0.5, 0], ["C", "1b", 0, 0, 0.5]], "relaxed_in": "r²SCAN", "starting_structure": "a calculated one from the Alexandria database"}, "values": {"unscreened_plasma_energy_of_free_electrons_eV": 3.93, "least_unscreened_plasma_energy_over_polarisations_eV": 3.32, "polarisation_of_plasmon_and_onset": "along c", "lowest_plasmon_eV": 10.01, "interband_onset_eV": null, "reflectance_percent": {"450 nm": 45, "550 nm": 46, "633 nm": 51, "650 nm": 51}, "permittivity_at_633_nm": {"ε1": -0.61, "ε2": 16}, "interband_ε2": {"0.5 eV": 35, "0.75 eV": 19, "1 eV": 18, "1.25 eV": 18, "1.5 eV": 18, "2 eV": 16, "3 eV": 8.7, "5 eV": 7.2}, "plasmonic_quality_−ε1/ε2_at_633_nm": 0.04, "colour_CIELAB": {"L*": 74, "a*": 4, "b*": 2, "C*": 4}, "sunlight_absorbed_by_an_opaque_piece_percent": 48, "daylight_through_a_10_nm_film_percent": 33, "width_of_hyperbolic_range_eV": 0.0, "absorption_of_a_small_sphere_in_water_um2_per_um3": {"400 to 700 nm": 21, "700 to 1350 nm": 6.8}, "mean_interband_ε2_from_800_to_2500_nm": 20}, "ground_state": {"method": "r²SCAN", "program": "dft", "energy_above_hull_meV_per_atom": 46, "magnetic_order": "none"}, "notes_on_the_results": {"notes": ["The free electrons' plasma energy is 3.93 eV (3.3 across c and 4.9 along c). The plasmon is given for light polarised along c, where the crystal conducts best. That polarisation's ε₁ first rises through zero at 2.19 eV, but with an ε₂ of 14 that is too damped to count as a plasmon. The lowest zero that is sharp, or has little loss, is the plasmon at 10.01 eV.", "Up to 8 eV, the mean ε₂ of the transitions between bands has a local peak of 7.2 at 5.0 eV. For light polarised along c, the ε₂ of the transitions between bands is already over 1 at 0.3 eV, the lowest energy that is looked at, so no onset is given. A clear window, in which it stays under 1 just above the plasmon, is looked for only where the plasmon lies under 5 eV.", "At 633 nm, depending on the polarisation, it reflects 52% across c and 50% along c, a contrast of 2 points.", "The absorption of a small sphere of it in water has no strong, clear peak between 0.5 and 5 eV, but rises to 58 μm² per μm³ by 5 eV. The sphere's plasmon needs ε₁ near −3.5 and a small ε₂.", "From 4.16 eV to 5.95 eV, ε₁ is negative for one polarisation and positive for another, and that is the widest of several such stretches. But to count as hyperbolic it has to be larger in size than ε₂ in both, and no such range is 0.05 eV wide. Within that stretch it comes nearest at 4.57 eV, where ε is 1.7 + 5.8i across c and −1.7 + 5.8i along c."]}, "run_times": {"this_property": ["r²SCAN single point with independent-particle optics (5 atoms, 648 k-points, 324-point k-mesh for the optics, 80 bands, k·p interpolation between the k-points): 36 s on 4 vCPUs (AMD EPYC)."]}}